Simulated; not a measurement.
{"formula": "Ca2Pt3Zn", "space_group": "R-3m", "property": "electric field gradients and quadrupole couplings", "method": {"name": "r²SCAN", "program": "dft", "known_error": "These runs use's own PAW data, which differ from the ground state's."}, "notes": ["The gradients are for atoms at rest. Vzz is the tensor's principal value of largest size. A coupling is the size of eQVzz/h, for the isotope's tabulated quadrupole moment Q (Stone, IAEA, INDC(NDS)-0833, 2021).", "Spin–orbit coupling is left out, which can move the gradients at and beside Pt. In our tests it moved some heavy elements' by next to nothing, and Bi's in Bi₂Se₃ by over half.", "We haven't compared a gradient at Pt with measurement, so the known error doesn't cover it."], "caution": "Some of these results are doubtful; see the notes after them.", "structure": {"cell": {"a": 5.56, "c": 12.343}, "sites": [["Ca", "6c", 0, 0, 0.3746], ["Pt", "9d", 0.5, 0, 0.5], ["Zn", "3a", 0, 0, 0]], "relaxed_in": "r²SCAN", "starting_structure": "a calculated one from the Alexandria database"}, "values": {"sites": {"Ca": {"Vzz_1e21_V_per_m2": -0.18, "asymmetry": 0.0, "isotope": "43Ca", "quadrupole_coupling_size_MHz": 0.181, "highest_NQR_line_MHz": 0.039}, "Pt": {"Vzz_1e21_V_per_m2": -31.6, "asymmetry": 0.72, "Vzz_axis": "at 44° to its shortest bond (to Zn)"}, "Zn": {"Vzz_1e21_V_per_m2": -7.45, "asymmetry": 0.0, "isotope": "67Zn", "quadrupole_coupling_size_MHz": 22.0, "highest_NQR_line_MHz": 6.59}}}, "ground_state": {"method": "r²SCAN", "program": "dft", "energy_above_hull_meV_per_atom": 0, "magnetic_order": "none"}, "notes_on_the_results": {"notes": ["By Löwdin's projections in the DFT code, Pt's d orbitals hold 9.15 electrons, and dxy + dx²−y² − (dxz + dyz)/2 − dz² is +0.12, with z along the axis of Vzz. These counts move charge from anions to cations, so they compare only between sites with like neighbours, and to about 0.03 electron. A positive imbalance makes Vzz more positive, but uneven p orbitals, which aren't counted, often outweigh it.", "The gradient at Pt is what is left of large parts that cancel.", "At Ca and Zn, a coarser mesh of k-points may change the gradient by up to a quarter, or by 0.04 × 10²¹ V/m² where it is small."]}, "run_times": {"this_property": ["r²SCAN single point with electric field gradients (6 atoms, 16×16×16 k-mesh): 69 s on 4 vCPUs (Intel Xeon).", "r²SCAN single point with electric field gradients on a coarser k-mesh as a check (6 atoms, 12×12×12 k-mesh): 34 s on 4 vCPUs (Intel Xeon).", "r²SCAN single point (6 atoms, 900 k-points): 12 s on 4 vCPUs (AMD EPYC).", "Together these used 7.7 vCPU-minutes."]}}